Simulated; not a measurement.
{"molecule": "Co(EtCp)H", "what": "How (ethylcyclopentadienyl)hydridocobalt ionises, takes up an electron and breaks into ions, in the gas", "formula": "C7H10Co", "ligands": {"EtCp": "ethylcyclopentadienyl"}, "about": "Each species is calculated as one molecule in vacuum, in its lowest form found. Molecules are chosen to fill series, and some have never been made.", "series": ["The ions of M(EtCp)H, in the gas", "The ions of CoHX, in the gas", "The ions of Co(EtCp)X, in the gas", "The ions of Co(EtCp)₂₋ₙHₙ, in the gas", "Ions by the loss of EtCp from M(EtCp)H, in the gas", "Ions by the loss of X from CoHX, in the gas", "Ions by the loss of EtCp from Co(EtCp)X, in the gas", "Ions by the loss of H from M(EtCp)H, in the gas", "Ions by the loss of H from CoHX, in the gas", "Ions by the loss of X from Co(EtCp)X, in the gas"], "method": {"program": "PySCF 2.15.1, with density fitting. Our own code converges most of its orbitals, by direct minimisation, moves the atoms, and does some of its sums in a faster order.", "structures": "Relaxed in ωB97X-D3(BJ) and def2-TZVP (def2-SVP on C and H past 12 atoms), with core potentials beyond Kr, and with diffuse s and p functions for an anion. Differences of its forces gave the harmonic vibrations. Hirshfeld's charges and spins rest on spherical, spin-restricted Hartree–Fock atoms in their ground configurations, with fractional fillings.", "search": "A neutral's shapes, conformers and spins were searched with the learned potential OrbMol-v2, and then with DFT. Each ion was relaxed in its likely spins, first in def2-SVP, from the neutral's structure, from forms that the potential proposed and, with up to 8 atoms, from stretched and bent ones. It's the lowest form that any start reached, even if its bonds changed. Other isomers weren't searched for, and may lie lower.", "energies": "Differences of single points on those structures, with all electrons and scalar relativity (X2C), in x2c-TZVPPall with diffuse s, p and d functions (on H, x2c-TZVPall with a diffuse s). Each electronic state is the lowest found in ωB97X-D3(BJ), and the other methods start from it. Open shells are unrestricted, and so is a singlet where that was found to lower it. The main method is ωB97M-V, whose VV10 term is added after convergence, and B2GP-PLYP is a double hybrid. Each species has the spin that is lowest in ωB97M-V, unless all three other functionals put another lower. PBE0, and r²SCAN more so, tend to spread a hole or an extra electron too widely, which makes such ions too stable. An anion counts only if it holds its electron, in ωB97M-V and at its own structure, since the energy of one that doesn't depends on the basis.", "CCSD(T)": "On BHandHLYP's determinant of the same state, in x2c-QZVPPall with diffuse s to f functions (on H, x2c-TZVPPall with diffuse s and p). The empty orbitals are cut to the natural ones with fillings over about 10⁻⁴, and MP2 adds the rest. The valence is correlated, with the outer core of groups 1 to 12 and the filled d shell of groups 13 and 14. It isn't extrapolated to a complete basis.", "shared_terms": "Every method's value includes the same spin–orbit shift, from two-component X2C with Boettger's screening, in a split-valence basis, with 30% exact and 70% non-collinear Slater exchange, whose spin part is scaled where a transition metal's spin would otherwise change. In tests that scaling itself lowered a state by up to 0.14 eV (2% of an ionisation energy), and which states had it isn't recorded. The shift can also miss much of a degenerate level's lowering, which matters most in small radicals of heavy metals. Adiabatic values and thresholds are for 0 K, with the same unscaled zero-point energies. Vertical ones have none. An affinity is positive where the anion lies below the neutral.", "neutrals_whose_search_was_refined_in_PBE0-D3(BJ)_in_dft": ["Co(EtCp)H", "EtCp", "Co(EtCp)"]}, "checks_against_measurements": ["On 24 measured vertical ionisation energies of transition metals' compounds (d⁰ and d¹⁰ halides and oxides, metallocenes and two carbonyls), ωB97M-V is off by a mean of 0.22 eV (2.3%), which passes the limit of 5% that was set beforehand, as do its trends. It had no case like this one, so this counts as unchecked.", "On 23 measured adiabatic ionisation energies of transition metals' compounds (small oxides, carbonyls, Cp compounds and three monofluorides), ωB97M-V is off by a mean of 0.22 eV (2.9%), which passes the limit of 5% that was set beforehand, as do its trends. It had no case like this one, so this counts as unchecked.", "On 36 measured adiabatic electron affinities of transition metals' compounds (mostly oxides and carbonyls, with only two halides), ωB97M-V is off by a mean of 0.20 eV (9.8%), which passes the limit of 12% that was set beforehand, as do its trends. It had no case like this one, so this counts as unchecked.", "On 14 measured vertical detachment energies (two thirds of them of metal halides' closed-shell anions), ωB97M-V is off by a mean of 0.13 eV (2.7%), but that is too few to judge. It gave no value for 1 more. Its mean signed error is -2.0%, and its largest is 0.22 eV. Its differences between related molecules are 17% off, and 5 of the 5 that are clearly not zero have the right sign. The other methods' mean errors are PBE0-D3(BJ) 11.1% on 14, r²SCAN-D4 15.0% on 14, B2GP-PLYP-D3(BJ) 5.4% on 14, CCSD(T) 1.2% on 14.", "On 16 measured thresholds of dissociative ionisation (of halomethanes, three hydrides and three carbonyls), ωB97M-V is off by a mean of 0.25 eV (2.1%), which passes the limit of 3% that was set beforehand, as do its trends. It had no case like this one, so this counts as unchecked.", "Vertical affinities and the other thresholds have no check of their own."], "check_of_the_search": "120 of these molecules, of up to 25 atoms, were drawn at random and calculated again from other starts, with twice the search. Of 63 main-group ones, 59 kept their ionisation energies and adiabatic affinity within 0.05 eV (about 0.5% of an ionisation energy), and in 1 a value changed by over 0.2 eV or only one search found the ion. Of 57 with a transition metal, 54 kept their ionisation energies and adiabatic affinity within 0.05 eV (about 0.5% of an ionisation energy), and in none a value changed by over 0.2 eV or only one search found the ion.", "check_in_a_second_code": "Psi4 1.11 repeated ωB97M-V's single points for 56 small molecules drawn at random, from its own first guess and with no search for the electronic state. Of 99 adiabatic ionisation energies and affinities, 88 agree within 0.02 eV (about 0.2% of an ionisation energy, or 1% of an affinity), and 9 differ by over 0.1 eV. In 8 of those Psi4's total energies are the higher, as they would be if it stopped in a higher state. The median difference is 0.3 meV. ", "doubts": ["Some of these results are doubtful; see the notes after them."], "ionisation": {"vertical_ionisation_energy": {"eV": {"ωB97M-V": 8.1, "PBE0-D3(BJ)": 8.0, "r²SCAN-D4": 7.82, "B2GP-PLYP-D3(BJ)": 8.23, "CCSD(T)": 8.16}, "agreement": "They agree on its sign, and span 0.41 eV (5% of ωB97M-V's).", "of_which_eV": {"spin–orbit": 0.0}}, "adiabatic_ionisation_energy": {"the_ion_is": "rearranged", "eV": {"ωB97M-V": 7.21, "PBE0-D3(BJ)": 7.24, "r²SCAN-D4": 7.3, "B2GP-PLYP-D3(BJ)": 6.92, "CCSD(T)": 7.3}, "agreement": "They agree on its sign, and span 0.38 eV (5% of ωB97M-V's).", "of_which_eV": {"zero-point": 0.15, "spin–orbit": 0.0}}, "the_ion's_relaxation_from_the_neutral's_structure_in_ωB97M-V_eV": -1.05, "the_orbital_that_is_emptied_in_ωB97M-V": {"percent_on": {"C 2p": 76, "Co 3d": 9, "Co 4s": 6, "H 1s": 6}, "rms_radius_Å": 2.0, "without_that_electron_it_is_a": "triplet"}, "notes": ["Co(EtCp)H⁺ has 1 stretched or broken Co–H bond (2.32 Å) and 1 new C–H contact at a bonding distance (1.12 Å).", "A spectrum is unlikely to show the adiabatic value, since that form is so unlike the neutral, and a barrier may lie between them.", "In the search's def2-SVP, the lowest form with the neutral's bonds is a singlet 1.0 eV higher, which may not be a minimum."]}, "attachment": {"vertical_electron_affinity": {"eV": {"ωB97M-V": 0.84, "PBE0-D3(BJ)": 0.75, "r²SCAN-D4": 1.01, "B2GP-PLYP-D3(BJ)": 1.22, "CCSD(T)": 0.96}, "agreement": "They agree on its sign, and span 0.47 eV (56% of ωB97M-V's).", "of_which_eV": {"spin–orbit": 0.0}}, "adiabatic_electron_affinity": {"eV": {"ωB97M-V": 1.06, "PBE0-D3(BJ)": 0.94, "r²SCAN-D4": 1.16, "B2GP-PLYP-D3(BJ)": 1.41, "CCSD(T)": 1.14}, "agreement": "They agree on its sign, and span 0.47 eV (44% of ωB97M-V's).", "of_which_eV": {"zero-point": 0.1, "spin–orbit": 0.0}}, "anion's_vertical_detachment_energy": {"eV": {"ωB97M-V": 1.03, "PBE0-D3(BJ)": 0.98, "r²SCAN-D4": 1.26, "B2GP-PLYP-D3(BJ)": 1.41, "CCSD(T)": 1.15}, "agreement": "They agree on its sign, and span 0.43 eV (42% of ωB97M-V's).", "of_which_eV": {"spin–orbit": -0.01}}, "the_ion's_relaxation_from_the_neutral's_structure_in_ωB97M-V_eV": -0.12, "the_extra_electron's_orbital_in_the_relaxed_anion_in_ωB97M-V": {"percent_on": {"Co 3d": 92, "C 2p": 6}, "rms_radius_Å": 1.0, "without_that_electron_it_is_a": "quartet"}}, "breaking": {"a_threshold_is": "The least energy that an electron has to bring, for two parts at rest in their lowest forms. An ion can appear later than that, since no barrier or rate of breaking is calculated, and attachment happens only at the molecule's resonances, which aren't calculated either. A negative threshold means that the step gives out energy. To break a bond into neutrals or an ion pair, an electron usually has to excite the molecule first, which can take several eV more than the energy given. Only the breaks that are listed were calculated, and another, such as one within a ligand or the loss of H2 or HX, may need less.", "breaks": [{"parts": [{"species": "CoH", "name": "cobalt monohydride", "spins": {"CoH": "triplet", "CoH⁺": "quartet", "CoH⁻": "quartet"}, "in_ωB97M-V_eV": {"adiabatic ionisation energy": 8.07, "adiabatic electron affinity": 0.5}}, {"species": "EtCp", "name": "ethylcyclopentadienyl radical", "spins": {"EtCp": "doublet", "EtCp⁺": "triplet", "EtCp⁻": "singlet"}, "in_ωB97M-V_eV": {"adiabatic ionisation energy": 7.92, "adiabatic electron affinity": 1.67}}], "thresholds": [{"bond dissociation energy at 0 K": "Co(EtCp)H → CoH + EtCp", "eV": {"ωB97M-V": 3.14, "PBE0-D3(BJ)": 3.19, "r²SCAN-D4": 3.19, "B2GP-PLYP-D3(BJ)": 3.69, "CCSD(T)": 3.65}, "agreement": "They agree on its sign, and span 0.55 eV (18% of ωB97M-V's).", "of_which_eV": {"zero-point": -0.16, "spin–orbit": -0.01}}, {"dissociative ionisation": "e⁻ + Co(EtCp)H → CoH⁺ + EtCp + 2 e⁻", "eV": {"ωB97M-V": 11.21, "PBE0-D3(BJ)": 11.15, "r²SCAN-D4": 11.38, "B2GP-PLYP-D3(BJ)": 11.19, "CCSD(T)": 11.56}, "agreement": "They agree on its sign, and span 0.41 eV (4% of ωB97M-V's).", "of_which_eV": {"zero-point": -0.15, "spin–orbit": 0.0}, "dissociation_energy_of_Co(EtCp)H⁺_into_these_in_ωB97M-V_eV": 4.0}, {"dissociative ionisation": "e⁻ + Co(EtCp)H → CoH + EtCp⁺ + 2 e⁻", "eV": {"ωB97M-V": 11.06, "PBE0-D3(BJ)": 11.01, "r²SCAN-D4": 10.95, "B2GP-PLYP-D3(BJ)": 11.49, "CCSD(T)": 11.66}, "agreement": "They agree on its sign, and span 0.71 eV (6% of ωB97M-V's).", "of_which_eV": {"zero-point": -0.14, "spin–orbit": -0.01}, "dissociation_energy_of_Co(EtCp)H⁺_into_these_in_ωB97M-V_eV": 3.85}, {"dissociative attachment": "e⁻ + Co(EtCp)H → CoH⁻ + EtCp", "eV": {"ωB97M-V": 2.64, "PBE0-D3(BJ)": 2.55, "r²SCAN-D4": 2.44, "B2GP-PLYP-D3(BJ)": 2.99, "CCSD(T)": 3.01}, "agreement": "They agree on its sign, and span 0.57 eV (22% of ωB97M-V's).", "of_which_eV": {"zero-point": -0.18, "spin–orbit": -0.01}, "dissociation_energy_of_Co(EtCp)H⁻_into_these_in_ωB97M-V_eV": 3.69}, {"dissociative attachment": "e⁻ + Co(EtCp)H → CoH + EtCp⁻", "eV": {"ωB97M-V": 1.47, "PBE0-D3(BJ)": 1.58, "r²SCAN-D4": 1.62, "B2GP-PLYP-D3(BJ)": 1.96, "CCSD(T)": 1.92}, "agreement": "They agree on its sign, and span 0.49 eV (33% of ωB97M-V's).", "of_which_eV": {"zero-point": -0.18, "spin–orbit": -0.01}, "dissociation_energy_of_Co(EtCp)H⁻_into_these_in_ωB97M-V_eV": 2.53}, {"ion pair": "e⁻ + Co(EtCp)H → CoH⁺ + EtCp⁻ + e⁻", "eV": {"ωB97M-V": 9.54, "PBE0-D3(BJ)": 9.53, "r²SCAN-D4": 9.81, "B2GP-PLYP-D3(BJ)": 9.46, "CCSD(T)": 9.83}, "agreement": "They agree on its sign, and span 0.37 eV (4% of ωB97M-V's).", "of_which_eV": {"zero-point": -0.17, "spin–orbit": 0.0}}]}, {"parts": [{"species": "Co(EtCp)", "name": "(ethylcyclopentadienyl)cobalt", "spins": {"Co(EtCp)": "triplet", "Co(EtCp)⁺": "quartet", "Co(EtCp)⁻": "quartet"}, "in_ωB97M-V_eV": {"adiabatic ionisation energy": 6.5, "adiabatic electron affinity": 0.66}}, {"species": "H", "name": "hydrogen atom", "spins": {"H": "doublet", "H⁺": "singlet", "H⁻": "singlet"}, "in_ωB97M-V_eV": {"adiabatic ionisation energy": 13.45, "adiabatic electron affinity": 0.76}}], "thresholds": [{"bond dissociation energy at 0 K": "Co(EtCp)H → Co(EtCp) + H", "eV": {"ωB97M-V": 3.02, "PBE0-D3(BJ)": 3.0, "r²SCAN-D4": 3.07, "B2GP-PLYP-D3(BJ)": 2.66, "CCSD(T)": 2.99}, "agreement": "They agree on its sign, and span 0.41 eV (14% of ωB97M-V's).", "of_which_eV": {"zero-point": -0.18, "spin–orbit": 0.0}}, {"dissociative ionisation": "e⁻ + Co(EtCp)H → Co(EtCp)⁺ + H + 2 e⁻", "eV": {"ωB97M-V": 9.53, "PBE0-D3(BJ)": 9.4, "r²SCAN-D4": 9.51, "B2GP-PLYP-D3(BJ)": 9.51, "CCSD(T)": 9.58}, "agreement": "They agree on its sign, and span 0.18 eV (2% of ωB97M-V's).", "of_which_eV": {"zero-point": -0.17, "spin–orbit": 0.0}, "dissociation_energy_of_Co(EtCp)H⁺_into_these_in_ωB97M-V_eV": 2.32}, {"dissociative ionisation": "e⁻ + Co(EtCp)H → Co(EtCp) + H⁺ + 2 e⁻", "eV": {"ωB97M-V": 16.47, "PBE0-D3(BJ)": 16.64, "r²SCAN-D4": 16.67, "B2GP-PLYP-D3(BJ)": 16.23, "CCSD(T)": 16.59}, "agreement": "They agree on its sign, and span 0.44 eV (3% of ωB97M-V's).", "of_which_eV": {"zero-point": -0.18, "spin–orbit": 0.0}, "dissociation_energy_of_Co(EtCp)H⁺_into_these_in_ωB97M-V_eV": 9.27}, {"dissociative attachment": "e⁻ + Co(EtCp)H → Co(EtCp)⁻ + H", "eV": {"ωB97M-V": 2.37, "PBE0-D3(BJ)": 2.2, "r²SCAN-D4": 2.07, "B2GP-PLYP-D3(BJ)": 1.88, "CCSD(T)": 2.15}, "agreement": "They agree on its sign, and span 0.49 eV (21% of ωB97M-V's).", "of_which_eV": {"zero-point": -0.23, "spin–orbit": 0.0}, "dissociation_energy_of_Co(EtCp)H⁻_into_these_in_ωB97M-V_eV": 3.42}, {"dissociative attachment": "e⁻ + Co(EtCp)H → Co(EtCp) + H⁻", "eV": {"ωB97M-V": 2.26, "PBE0-D3(BJ)": 2.42, "r²SCAN-D4": 2.39, "B2GP-PLYP-D3(BJ)": 2.15, "CCSD(T)": 2.26}, "agreement": "They agree on its sign, and span 0.27 eV (12% of ωB97M-V's).", "of_which_eV": {"zero-point": -0.18, "spin–orbit": 0.0}, "dissociation_energy_of_Co(EtCp)H⁻_into_these_in_ωB97M-V_eV": 3.32}, {"ion pair": "e⁻ + Co(EtCp)H → Co(EtCp)⁺ + H⁻ + e⁻", "eV": {"ωB97M-V": 8.76, "PBE0-D3(BJ)": 8.82, "r²SCAN-D4": 8.83, "B2GP-PLYP-D3(BJ)": 9.0, "CCSD(T)": 8.86}, "agreement": "They agree on its sign, and span 0.24 eV (3% of ωB97M-V's).", "of_which_eV": {"zero-point": -0.17, "spin–orbit": 0.0}}]}], "notes": ["In ωB97M-V the lowest dissociative ionisation here is e⁻ + Co(EtCp)H → Co(EtCp)⁺ + H + 2 e⁻, at 9.53 eV. It's the lowest in the other methods too.", "In ωB97M-V the lowest dissociative attachment here is e⁻ + Co(EtCp)H → CoH + EtCp⁻, at 1.47 eV. Another is lower in B2GP-PLYP-D3(BJ)."]}, "structures": [{"species": "Co(EtCp)H", "spin": "quartet", "⟨S²⟩_in_ωB97M-V": 3.76, "spins_relaxed": ["doublet", "quartet"], "electronic_energies_of_other_low_spins_over_this_one_eV": {"doublet": {"ωB97M-V": 0.64, "PBE0-D3(BJ)": 0.65, "r²SCAN-D4": 0.33, "B2GP-PLYP-D3(BJ)": 0.8, "note": "This is a mixture of spins (⟨S²⟩ is 0.92 in ωB97M-V), so the pure doublet's gap may differ much."}}, "in_ωB97X-D3(BJ)": {"parts": [{"part": "Co", "count": 1, "Hirshfeld_charge_e": 0.25, "Hirshfeld_spin": 2.71}, {"part": "EtCp", "count": 1, "distances_Å": {"Co–C": [2.184, 2.186, 2.244, 2.245, 2.298]}, "Hirshfeld_charge_e": -0.07, "Hirshfeld_spin": 0.27}, {"part": "H", "count": 1, "distances_Å": {"Co–H": 1.577}, "Hirshfeld_charge_e": -0.18, "Hirshfeld_spin": 0.02}], "angles_degrees": {"EtCp–Co–H": [147]}, "zero_point_energy_eV": 3.996, "atoms_Å": "Co 0.000 0.000 0.000; C -1.069 0.368 1.939; C -1.966 -0.381 1.127; C -3.334 0.066 0.680; C -3.703 -0.369 -0.739; C -1.325 -1.615 0.818; C -0.045 -1.634 1.448; C 0.115 -0.401 2.146; H -1.260 1.368 2.330; H -4.080 -0.327 1.394; H -3.385 1.163 0.760; H -3.729 -1.467 -0.830; H -4.699 0.009 -1.017; H -2.970 0.013 -1.466; H -1.738 -2.411 0.199; H 0.672 -2.455 1.419; H 0.977 -0.107 2.745; H -0.149 0.784 -1.360"}}, {"species": "Co(EtCp)H⁺", "spin": "triplet", "⟨S²⟩_in_ωB97M-V": 2.02, "spins_relaxed": ["singlet", "triplet", "quintet"], "starts_relaxed": {"by the learned potential": 76, "by DFT": 7}, "in_ωB97X-D3(BJ)": {"parts": [{"part": "Co", "count": 1, "Hirshfeld_charge_e": 0.49, "Hirshfeld_spin": 1.94}, {"part": "EtCp", "count": 1, "distances_Å": {"Co–C": [2.162, 2.164, 2.199, 2.202, 2.349]}, "Hirshfeld_charge_e": 0.43, "Hirshfeld_spin": 0.06}, {"part": "H", "count": 1, "distances_Å": {"Co–H": 2.321}, "Hirshfeld_charge_e": 0.08, "Hirshfeld_spin": 0.0}], "angles_degrees": {"EtCp–Co–H": [61]}, "zero_point_energy_eV": 4.142, "atoms_Å": "Co 0.000 0.000 0.000; C -0.243 1.326 -1.741; C -1.201 0.179 -2.011; C -1.993 0.289 -3.342; C -2.842 1.553 -3.435; C -2.057 0.182 -0.757; C -1.748 1.272 0.022; C -0.611 1.989 -0.596; H 0.548 1.630 -2.430; H -1.265 0.247 -4.168; H -2.622 -0.611 -3.431; H -2.227 2.464 -3.379; H -3.377 1.574 -4.395; H -3.597 1.598 -2.635; H -2.870 -0.524 -0.575; H -2.259 1.575 0.939; H -0.156 2.901 -0.203; H -0.635 -0.787 -2.090"}}, {"species": "Co(EtCp)H⁻", "spin": "triplet", "⟨S²⟩_in_ωB97M-V": 2.02, "spins_relaxed": ["singlet", "triplet", "quintet"], "starts_relaxed": {"by the learned potential": 32, "by DFT": 5}, "in_ωB97X-D3(BJ)": {"parts": [{"part": "Co", "count": 1, "Hirshfeld_charge_e": -0.15, "Hirshfeld_spin": 1.92}, {"part": "EtCp", "count": 1, "distances_Å": {"Co–C": [2.24, 2.246, 2.255, 2.255, 2.259]}, "Hirshfeld_charge_e": -0.59, "Hirshfeld_spin": 0.06}, {"part": "H", "count": 1, "distances_Å": {"Co–H": 1.641}, "Hirshfeld_charge_e": -0.26, "Hirshfeld_spin": 0.01}], "angles_degrees": {"EtCp–Co–H": [178]}, "zero_point_energy_eV": 3.894, "atoms_Å": "Co 0.000 0.000 0.000; C -0.817 0.466 2.039; C -1.780 -0.302 1.326; C -3.173 0.150 0.963; C -3.558 -0.137 -0.491; C -1.205 -1.583 1.060; C 0.119 -1.589 1.596; C 0.360 -0.329 2.205; H -0.965 1.488 2.397; H -3.911 -0.328 1.637; H -3.245 1.235 1.151; H -3.532 -1.219 -0.700; H -4.576 0.228 -0.721; H -2.840 0.342 -1.175; H -1.692 -2.413 0.544; H 0.826 -2.419 1.542; H 1.280 -0.023 2.706; H 0.517 0.578 -1.446"}}], "notes_on_the_results": {"doubts": ["ωB97M-V is 0.60 eV from CCSD(T) for e⁻ + Co(EtCp)H → CoH + EtCp⁺ + 2 e⁻ (and over 0.35 eV for 3 more thresholds), so the main value is unsure.", "In the reference determinant of CCSD(T), CoH is a mixture of spins (⟨S²⟩ is 2.36, against 2.00 for a pure triplet), which makes CCSD(T) and B2GP-PLYP-D3(BJ) less sure.", "In B2GP-PLYP-D3(BJ), CoH slid away from the electronic state that it started in.", "The methods disagree on the spin of CoH⁻: the doublet is lower in B2GP-PLYP-D3(BJ), by up to 0.23 eV. The relaxed CoH⁻ is taken as the quartet in every method.", "The methods disagree on the spin of EtCp⁺: the singlet is lower in ωB97M-V, by up to 0.08 eV. The relaxed EtCp⁺ is taken as the triplet in every method.", "In ωB97M-V, Co(EtCp)H⁺ at the neutral's structure is a mixture of spins (⟨S²⟩ is 2.55, against 2.00 for a pure triplet), and no energy is corrected for that."]}, "run_times": ["ωB97X-D3(BJ) relaxations of a neutral species, with its vibrations, and its single points in four functionals and with spin–orbit coupling, and its ions at that structure, its Hartree–Fock orbitals and its dipole in small fields, in PySCF, 3 runs (16 to 18 atoms): 939 to 2,908 s each on 8 vCPUs (AMD EPYC).", "CCSD(T) in a quadruple-zeta basis, in PySCF, 12 runs (17 to 18 atoms): 6,429 to 15,606 s each on 32 vCPUs (AMD EPYC, Intel Xeon).", "search over the ions' shapes, conformers and spins, with the learned potential OrbMol-v2, 3 runs (16 to 18 atoms): 84 to 167 s each on 4 vCPUs (AMD EPYC).", "ωB97X-D3(BJ) relaxations of a cation, with its vibrations, and its single points in four functionals and with spin–orbit coupling, in PySCF, 3 runs (16 to 18 atoms): 622 to 2,140 s each on 8 vCPUs (AMD EPYC).", "ωB97X-D3(BJ) relaxations of an anion, with its vibrations, and its single points in four functionals and with spin–orbit coupling, in PySCF, 3 runs (16 to 18 atoms): 391 to 3,114 s each on 8 vCPUs (AMD EPYC, Intel Xeon).", "search over shapes, conformers and spins, with the learned potential OrbMol-v2 (2 atoms): 11 s on 4 vCPUs (AMD EPYC).", "ωB97X-D3(BJ) relaxations of a neutral species, with its vibrations, and its single points in four functionals and with spin–orbit coupling, and its ions at that structure, its Hartree–Fock orbitals and its dipole in small fields, in PySCF, 2 runs (1 to 2 atoms): 6 to 109 s each on 4 vCPUs (AMD EPYC).", "CCSD(T) in a quadruple-zeta basis, in PySCF, 6 runs (1 to 2 atoms): 4 to 41 s each on 4 vCPUs (AMD EPYC).", "ωB97X-D3(BJ) relaxations of a cation, with its vibrations, and its single points in four functionals and with spin–orbit coupling, in PySCF, 2 runs (1 to 2 atoms): 4 to 60 s each on 4 vCPUs (AMD EPYC).", "ωB97X-D3(BJ) relaxations of an anion, with its vibrations, and its single points in four functionals and with spin–orbit coupling, in PySCF, 2 runs (1 to 2 atoms): 4 to 104 s each on 4 vCPUs (AMD EPYC).", "CCSD(T) in a quadruple-zeta basis, in PySCF, 6 runs (16 atoms): 254 to 2,076 s each on 16 vCPUs (AMD EPYC, Intel Xeon)."]}